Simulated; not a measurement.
{"formula": "Y2ScRhAl3Si2", "space_group": "Amm2", "property": "optical response and colour of a metal", "method": {"name": "r²SCAN", "program": "dft", "known_error": "In our tests on 21 metals, its reflectance near 633 nm missed the measured one by 4 percentage points in the median, but by 19 to 28 in copper, TiN and AuAl₂, and in an earlier test by 38 in VN."}, "notes": ["The spectrum is that of independent particles, without local fields or spin–orbit coupling. The free electrons' damping isn't calculated, but taken as 0.1 eV. The transitions between bands are smeared by 0.1 eV, and their lifetimes, which would smooth peaks and dips, are left out.", "A reflectance is a flat surface's at normal incidence, and the colour is that of its mirror reflection in daylight. They and ε are means over polarisations. The film is free-standing and has that mean ε, and the sunlight is AM1.5G. The sphere is far smaller than the wavelength, and a value for a range is a mean over photon energy. The dip is the lowest clear local minimum from 390 to 750 nm, and its place is only rough.", "The lowest plasmon is taken as the first energy at which ε₁ rises through zero with an ε₂ under 2, or under 5 if that zero is sharp. The strongest peak of energy loss can lie far higher. Over 8 eV ε₁ often grazes zero, so the plasmon can be many eV wide, and another zero could have counted. Its energy hasn't been tested against measurement."], "values": {"unscreened_plasma_energy_of_free_electrons_eV": 2.75, "least_unscreened_plasma_energy_over_polarisations_eV": 2.62, "polarisation_of_plasmon_and_onset": "along a", "lowest_plasmon_eV": 15.59, "interband_onset_eV": null, "reflectance_percent": {"450 nm": 51, "550 nm": 47, "633 nm": 50, "650 nm": 49}, "permittivity_at_633_nm": {"ε1": 10, "ε2": 21}, "dip_in_reflectance": {"wavelength_nm": 540, "reflectance_percent": 47}, "interband_ε2": {"0.5 eV": 22, "0.75 eV": 9.9, "1 eV": 17, "1.25 eV": 21, "1.5 eV": 21, "2 eV": 21, "3 eV": 16, "5 eV": 8.4}, "colour_CIELAB": {"L*": 75, "a*": 2, "b*": -2, "C*": 3}, "sunlight_absorbed_by_an_opaque_piece_percent": 51, "daylight_through_a_10_nm_film_percent": 23, "width_of_hyperbolic_range_eV": 0.0, "absorption_of_a_small_sphere_in_water_um2_per_um3": {"400 to 700 nm": 11, "700 to 1350 nm": 3.9}, "mean_interband_ε2_from_800_to_2500_nm": 17}, "structure": {"cell": {"a": 4.179, "b": 11.687, "c": 6.821}, "sites": [["Y", "4d", 0, 0.2084, 0], ["Sc", "2a", 0, 0, 0.3763], ["Rh", "2a", 0, 0, 0.7759], ["Al", "2b", 0.5, 0, 0.0244], ["Al", "4e", 0.5, 0.1164, 0.6688], ["Si", "4e", 0.5, 0.1611, 0.2907]], "relaxed_in": "r²SCAN", "starting_structure": "a calculated one from the Open Quantum Materials Database"}, "ground_state": {"method": "r²SCAN", "program": "dft", "energy_above_hull_meV_per_atom": 7, "magnetic_order": "none"}, "notes_on_the_results": {"notes": ["The free electrons' plasma energy is 2.75 eV (3.0 along a, 2.6 along b and 2.7 along c). The plasmon is given for light polarised along a, where the crystal conducts best. That polarisation's ε₁ first rises through zero at 0.64 eV, but with an ε₂ of 9.2 that is too damped to count as a plasmon. The lowest zero that is sharp, or has little loss, is the plasmon at 15.59 eV.", "Up to 8 eV, the mean ε₂ of the transitions between bands has a local peak of 23 at 1.6 eV. For light polarised along a, the ε₂ of the transitions between bands is already over 1 at 0.3 eV, the lowest energy that is looked at, so no onset is given. A clear window, in which it stays under 1 just above the plasmon, is looked for only where the plasmon lies under 5 eV.", "At 633 nm, depending on the polarisation, it reflects 50% along a, 48% along b and 51% along c, a contrast of 2 points by the unrounded values.", "The absorption of a small sphere of it in water has no strong, clear peak between 0.5 and 5 eV, but rises to 63 μm² per μm³ by 5 eV. The sphere's plasmon needs ε₁ near −3.5 and a small ε₂.", "From 3.17 eV to 3.62 eV, ε₁ is negative for one polarisation and positive for another, and that is the widest of several such stretches. But to count as hyperbolic it has to be larger in size than ε₂ in both, and no such range is 0.05 eV wide. Within that stretch it comes nearest at 3.48 eV, where ε is −0.02 + 22i along a, 0.80 + 17i along b and −0.69 + 16i along c."]}, "run_times": {"this_property": ["r²SCAN single point with independent-particle optics (9 atoms, 360 k-points, 180-point k-mesh for the optics, 104 bands, k·p interpolation between the k-points): 70 s on 4 vCPUs (AMD EPYC)."]}}